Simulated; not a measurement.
{"formula": "Fe8Al", "space_group": "I4/mmm", "property": "surface energy and work function", "of": {"face": "(1 0 0)", "terminations": ["Fe2Al, with 3 Fe at 1.44 Å beneath it as cut", "3 Fe, with 3 Fe at 1.38 Å beneath it as cut"]}, "method": {"name": "r²SCAN on a slab", "program": "dft", "known_error": "In our r²SCAN tests on four faces of Fe and Ni, work functions were 0.25 to 1.0 eV too low, and Fe's mean surface energy matched measurement; other magnets' are untested."}, "notes": ["The slab was started in the crystal's magnetic order, and no other was tried at the face.", "The surface stress is rough: in our test on one face of a metal, it went from 0.8 to 1.9 N/m with the mesh and the thickness.", "The moments are sizes, for each element's outermost atoms, however deep those lie. Each is within a sphere whose radius is about 0.4 of its atom's shortest bond, so a change in that bond at the face changes the value by that alone.", "The cut breaks 51.6 Fe–Fe (2.49 to 2.91 Å) and 19.8 Fe–Al (2.53 to 2.84 Å) bonds per nm², for the two new faces together.", "The slab's two sides differ, so its energy and stress are their means, and any pair of numbers is in the order of the terminations.", "The slab is bare and stoichiometric. A learned potential (PET-OMat) chose its cut and starting positions, from which r²SCAN relaxed it, with its middle held. A reconstruction may have been missed, and no other thickness was tried.", "The remaining notes are on the crystal's structure and ground state.", "r²SCAN puts the magnetic metals Cr, Fe and Co too low in energy beside many of their compounds, so one that has been made can seem unstable, most of all where that element is among its competing phases.", "r²SCAN can give a metal moments that are too large, or that the real one lacks, and can choose the wrong order."], "structure": {"cell": {"a": 8.531, "c": 2.953}, "sites": [["Fe", "8h", 0.3297, 0.3297, 0], ["Fe", "8i", 0.3329, 0, 0], ["Al", "2a", 0, 0, 0]], "relaxed_in": "r²SCAN", "starting_structure": "a calculated one from the Alexandria database", "slab": {"atoms": 27, "thickness_A": 12.8, "surface_cell": {"a": 2.95, "b": 8.53, "gamma": 90.0}}}, "values": {"mean_surface_energy_J_per_m2": 2.26, "work_function_eV": [3.77, 3.73], "mean_tensile_surface_stress_averaged_over_directions_N_per_m": 2.0, "outer_atoms_move_out_from_slab_middle_A": [{"Al": -0.03, "Fe": -0.11}, {"Fe": -0.05}], "moment_within_spheres_of_topmost_atoms_μB": [{"Fe": 3.14}, {"Fe": 3.14}], "their_moment_within_spheres_in_the_crystal_μB": [{"Fe": 2.77}, {"Fe": 2.72}]}, "ground_state": {"method": "r²SCAN", "program": "dft", "energy_above_hull_meV_per_atom": 28, "magnetic_order": "ferromagnetic"}, "run_times": {"this_property": ["The learned potential PET-OMat, first guess at the structure, which DFT may not use (9 atoms): 11 s on 4 vCPUs (Intel Xeon).", "The learned potential PET-OMat, screening and relaxations of candidate slabs, 3 runs (at most 96 atoms): from 61 s (1 face) to 2.3 min (12 faces) on 16 vCPUs (AMD EPYC), summing to 4.6 min.", "r²SCAN relaxation in a fixed cell, 3 runs (spin-polarised, cell with vacuum, 5 steps): from 80 s (18 atoms, 78 k-points) to 85 s (27 atoms, 65 k-points) on 16 vCPUs (AMD EPYC), summing to 4.1 min.", "r²SCAN single point, 6 runs (spin-polarised): from 37 s (9 atoms, 1,944 k-points) to 1.9 min (18 atoms, 171 k-points, cell with vacuum) on 16 vCPUs (AMD EPYC), summing to 7.2 min.", "Together these used 4.2 vCPU-hours.", "These runs were for 3 cuts of its faces together."]}}